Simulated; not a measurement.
{"formula": "LaAl4", "space_group": "I4/mmm", "property": "Bader charges", "method": {"name": "r²SCAN, with Bader's analysis of the density", "program": "our DFT code", "known_error": "In our tests on over 100 crystals, our DFT code's and VASP's mean charges of an element differed by 0.01 e in the median, and by about 0.3 e at most, in perchlorates, where our DFT code's match a calculation with all the electrons."}, "notes": ["Sites are numbered by element in the order of the structure's list, and are given only where an element's atoms differ by 0.05 e or more.", "A Bader charge is not an oxidation state: in a salt it's usually smaller, and in an alloy it also counts how the atoms share the space.", "Our own script averages the atoms' charges, and gives any maximum of the density on a bond between two like atoms of a non-metal or metalloid to those atoms.", "Electrons between the atoms, as in an electride, count as an atom's unless the density has a maximum there."], "structure": {"cell": {"a": 4.366, "c": 11.133}, "sites": [["La", "2a", 0, 0, 0], ["Al", "4d", 0, 0.5, 0.25], ["Al", "4e", 0, 0, 0.3846]], "relaxed_in": "r²SCAN", "starting_structure": "a calculated one from the Materials Project"}, "values": {"mean_charges_e": {"La": 1.33, "Al": -0.33}, "charges_of_unlike_sites_e": {"Al1": -0.02, "Al2": -0.65}, "mean_basin_volumes_Å3": {"La": 24.0, "Al": 20.5}}, "ground_state": {"method": "r²SCAN", "program": "our DFT code", "energy_above_hull_meV_per_atom": 5, "magnetic_order": "none"}, "notes_on_the_results": {"notes": ["The remaining notes are on the crystal's structure and ground state.", "The crystal's relaxation began in space group Imm2 with 15 atoms in the primitive cell, and ended within 0.03 Å of the higher symmetry of space group I4/mmm."]}, "run_times": {"this_property": ["Our DFT code, r²SCAN single point with Bader charges (5 atoms, 864 k-points): 12 s on 4 vCPUs (AMD EPYC)."]}}